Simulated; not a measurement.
{"formula": "CeIBr3", "space_group": "C2/m", "property": "effective masses", "method": {"name": "r²SCAN+rVV10 without spin–orbit coupling or phonons, as the bare bands' conductivity masses, averaged over each edge's carriers at 300 K", "program": "The DFT code and BoltzTraP2 26.3.1"}, "notes": ["The layers lie in the ab plane.", "A carrier's mass is the harmonic mean over directions.", "The distance to the next band is the least at one k-point, among the states within 0.1 eV of the edge.", "A density-of-states mass gives the effective density of states at 300 K, and can lie under the conductivity mass where a band isn't parabolic.", "Spin–orbit coupling on its heavy atoms can change the masses markedly.", "Values are capped at 50 mₑ. A heavier mass is only rough, and the interpolation's noise can make it far too light.", "Coordinates of k are in the reciprocal axes of the conventional cell.", "The remaining notes are on the crystal's structure and ground state.", "r²SCAN leaves the 4f electron of trivalent Ce at the Fermi level, which can make an insulator a metal. A partly filled 4f shell has several states in r²SCAN, and a calculation can end in one that is up to 0.1 eV per atom above the lowest.", "With spin–orbit coupling a gap in r²SCAN+rVV10 is usually too narrow, so it needn't be nearer the real one than the gap without."], "caution": "Some of these results are doubtful; see the notes after them.", "values": {"electron_mass_mₑ": "over 50", "electron_masses_by_direction_mₑ": {"along b": 25, "at 3° from a": "over 50", "at 3° from the normal to the ab plane": "over 50"}, "electron_mass_within_layers_mₑ": 44, "electron_density_of_states_mass_mₑ": 40, "effective_density_of_conduction_states_at_300_K_per_cm3": 6.5e+21, "conduction_bottom_at": "zone-boundary point k = (0, 0, 0.5)", "distance_to_the_next_conduction_band_eV": 0.0, "hole_mass_mₑ": 6.0, "hole_masses_by_direction_mₑ": {"along b": 5.4, "at 6° from [101]": 5.5, "at 17° from [10−1]": 7.5}, "hole_mass_within_layers_mₑ": 5.8, "hole_density_of_states_mass_mₑ": 13, "effective_density_of_valence_states_at_300_K_per_cm3": 1.1e+21, "valence_top_at": "near k = (0.2, 0, 0.25)", "distance_to_the_next_valence_band_eV": 0.0}, "structure": {"cell": {"a": 11.149, "b": 8.845, "c": 7.371, "beta": 94.44}, "sites": [["Ce", "4i", 0.1952, 0, 0.4444], ["I", "4i", 0.3355, 0, 0.1285], ["Br", "4i", 0.0534, 0, 0.7475], ["Br", "8j", 0.1344, 0.3091, 0.3473]], "relaxed_in": "r²SCAN+rVV10", "starting_structure": "a calculated one, made by putting other elements into a structure from the Materials Project or the Crystallography Open Database and relaxing it with the learned potential PET-OMat"}, "ground_state": {"method": "r²SCAN+rVV10", "program": "dft", "energy_above_hull_meV_per_atom": 123, "magnetic_order": "none"}, "notes_on_the_results": {"notes": ["The conduction band comes within 0.02 eV of its bottom at a point near k = (0.2, 0, 0.25) too.", "Electrons, whose edge lies at the zone-boundary point k = (0, 0, 0.5): 25.2 mₑ along b, 160 at 3° from a and 840 at 3° from the normal to the ab plane, with a harmonic mean of 64. Within the layers the mass runs from 25.2 mₑ along b to 170 along a, with a harmonic mean of 43.8, or 33.5 with the heavier counted as 50. Their band comes within 0.02 eV of that edge at a point near k = (0.2, 0, 0.25), where the gap counts as direct. Their density-of-states mass, with all bands and valleys, is 40.4 mₑ. At the edge's own wavevector, the next band lies 0.03 eV higher. Among the states within 0.1 eV of the edge, that vertical distance falls to zero.", "The conduction band may be cerium's 4f, which r²SCAN misplaces.", "The remaining notes are on the crystal's structure and ground state.", "At its size, the gap in r²SCAN+rVV10 is typically 20 to 40% too narrow, by our tests, and can be under half the real one.", "Its Ce comes out tetravalent, with no moment, which is doubtful in a compound without N, O, F or Cl: in our tests Ce was trivalent in all 30 such compounds that had a gap and a measured structure, though most of their formulas ask for that. So the real crystal, if it exists, may have moments on Ce, and then a narrower gap or none, whatever the method's usual error."], "on_the_method": {"known_error": "We have no test on bands as narrow as its electrons' and holes', whose masses depend strongly on the functional, and whose real carriers often hop as small polarons."}}, "run_times": {"this_property": ["r²SCAN+rVV10 single point with band energies, 5 runs (10 atoms, 72 k-points): from 16 s (bands at 46 k-points) to 48 s (bands at 320 k-points) on 16 vCPUs (Intel Xeon), summing to 2.4 min.", "r²SCAN+rVV10 single point with band energies (10 atoms, 72 k-points, bands at 1 k-point): 23 s on 4 vCPUs (Intel Xeon).", "BoltzTraP2, band interpolation and Boltzmann transport (10 atoms, 19 bands, 554 irreducible k-points): 6 s on 4 vCPUs (AMD EPYC).", "Together these used 40 vCPU-minutes."]}}